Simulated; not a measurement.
{"formula": "ZnSnP4O12", "space_group": "C2/c", "property": "orbital make-up of the electronic states", "method": {"name": "r²SCAN, with Löwdin's projections of the states", "program": "our DFT code", "known_error": "In our tests on 61 crystals, our DFT code and VASP agreed within 0.05 eV on a centre and 1 point on a share nine times in ten, but another choice of orbitals often changes a share by 10 to 60% of itself, and typically moves a centre by 0.1 eV, or by 0.3 for an early metal's d and 0.7 for a metal's p."}, "notes": ["Our DFT code projects the states on free atoms' orbitals, made orthogonal by Löwdin's method, and our own script averages over energy, so counts and shares are approximate.", "A shell's centre is the mean energy of the middle 80% of its filled states, over all its element's atoms, and its marks are the means around their 10% and 90% points. Its count includes its share of the bonds, so a formally empty shell has one too.", "In our tests against measurement (in arXiv:1505.05245 and arXiv:2007.11150), r²SCAN put the d states of Zn and Cd 1.6 to 3.2 eV too high.", "Energies are from the valence-band top, and states are counted down to −12 eV, or −17 for Zn 3d and Sn 5s. A shell may have gaps between its marks, so its centre is a mean and needn't be a level. Weight in a distant band can pull a mark far out, and the centre too.", "The shares of the highest filled and the lowest empty state are means over any states that are degenerate with them. Those within 0.3 eV can differ, since a flatter band nearby can outweigh that state.", "The rest of the states lies in shells that aren't named, such as most elements' outer s, or in no orbital, as between the atoms. Most metals' empty p shells aren't projected on, so their neighbours' counts and shares take in part of that weight.", "These states are calculated without spin–orbit coupling, which would split Sn 5p.", "The remaining notes are on the crystal's structure and ground state.", "The gap in r²SCAN is typically 20 to 30% too narrow, by our tests."], "caution": "Some of these results are doubtful; see the notes after them.", "values": {"filled_shells": {"Zn 3d": {"electrons_per_atom": 10.0, "centre_eV": -4.95, "lower_mark_eV": -6.6, "upper_mark_eV": -3.1}, "Sn 5s": {"electrons_per_atom": 1.9, "centre_eV": -3.07, "lower_mark_eV": -8.1, "upper_mark_eV": -0.1}, "Sn 5p": {"electrons_per_atom": 0.8, "centre_eV": -5.41, "lower_mark_eV": -7.6, "upper_mark_eV": -2.9}, "P 3p": {"electrons_per_atom": 1.1, "centre_eV": -7.01, "lower_mark_eV": -11.3, "upper_mark_eV": -3.2}, "O 2p": {"electrons_per_atom": 4.9, "centre_eV": -4.4, "lower_mark_eV": -8.4, "upper_mark_eV": -2.1}}, "shares_within_0.3_eV_of_the_valence_band_top_percent": {"Sn 5s": 47, "O 2p": 44, "P 3p": 2, "the rest": 8}, "shares_within_0.3_eV_of_the_conduction_band_bottom_percent": {"Sn 5p": 61, "O 2p": 10, "P 3p": 2, "the rest": 27}, "shares_of_the_highest_filled_state_percent": {"Sn 5s": 49, "O 2p": 43, "P 3p": 2, "the rest": 6}, "shares_of_the_lowest_empty_state_percent": {"Sn 5p": 60, "O 2p": 8, "P 3p": 3, "the rest": 29}}, "structure": {"cell": {"a": 12.446, "b": 8.534, "c": 10.664, "beta": 119.88}, "sites": [["Zn", "4e", 0, 0.5152, 0.25], ["Sn", "4c", 0.25, 0.25, 0], ["P", "8f", 0.0089, 0.2466, 0.4845], ["P", "8f", 0.1879, 0.003, 0.6822], ["O", "8f", 0.0221, 0.2941, 0.9013], ["O", "8f", 0.047, 0.3664, 0.4145], ["O", "8f", 0.1102, 0.1579, 0.1408], ["O", "8f", 0.1098, 0.1097, 0.5422], ["O", "8f", 0.1935, 0.4643, 0.8154], ["O", "8f", 0.1912, 0.0677, 0.8121]], "relaxed_in": "r²SCAN", "starting_structure": "a calculated one from the Materials Project"}, "ground_state": {"method": "r²SCAN", "program": "our DFT code", "energy_above_hull_meV_per_atom": 82, "magnetic_order": "none"}, "notes_on_the_results": {"notes": ["What a shell has below the lowest energy that is counted, as in the 2s bands of N, O and F, is left out, so its count can be short. That limit may run through a band here, so the marks and centres of P 3p may depend on it."]}, "run_times": {"this_property": ["Our DFT code, r²SCAN single point with density of states (36 atoms, 4×4×4 k-mesh, 9×9×9 k-mesh for the density of states): 3.3 min on 16 vCPUs (Intel Xeon)."]}}